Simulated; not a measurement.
{"formula": "BiTiTaO6", "space_group": "P-31c", "property": "surface energy and band edges", "of": {"face": "(1 0 -1 0)", "termination": "half a plane of Bi2O4, with TiTa at 1.51 Å beneath it as cut"}, "method": {"name": "r²SCAN on a slab, with HSE06 for the band edges that are marked so", "program": "dft", "known_error": "In our tests on ten faces, ionisation energies were on average 0.4 eV off in HSE06 and 0.8 in r²SCAN, and up to 1.1 and 1.7 too low (MgO), and seven faces' affinities 0.3 and 0.4 eV off on average, and up to 0.9 and 1.2; the surface energy is untested."}, "notes": ["The cut leaves half of one plane on each side, and a face that ends in a whole plane can have very different values.", "The cut breaks 7.7 Bi–O (2.38 Å), 3.9 Ta–O (1.98 Å) and 3.9 Ti–O (1.96 Å) bonds per nm², for the two new faces together.", "The slab is bare and stoichiometric. A learned potential (PET-OMat) chose its cut and starting positions, from which r²SCAN relaxed it, with its middle held. A reconstruction may have been missed.", "The remaining notes are on the crystal's structure and ground state.", "With spin–orbit coupling a gap in r²SCAN is usually too narrow, so it needn't be nearer the real one than the gap without."], "values": {"surface_energy_J_per_m2": 0.95, "ionisation_energy_eV": 5.52, "electron_affinity_eV": 3.4, "ionisation_energy_hse06_eV": 5.95, "electron_affinity_hse06_eV": 2.97, "gap_at_face_eV": 2.12, "tensile_surface_stress_averaged_over_directions_N_per_m": -0.4, "outer_atoms_move_out_from_slab_middle_A": {"O": -0.09, "Bi": -0.15}}, "structure": {"cell": {"a": 5.217, "c": 9.897}, "sites": [["Bi", "2b", 0, 0, 0], ["Ti", "2c", "1/3", "2/3", 0.25], ["Ta", "2d", "2/3", "1/3", 0.25], ["O", "12i", 0.0032, 0.3707, 0.1413]], "relaxed_in": "r²SCAN", "starting_structure": "a calculated one from the Alexandria database", "slab": {"atoms": 90, "thickness_A": 22.6, "surface_cell": {"a": 5.22, "b": 9.9, "gamma": 90.0}}}, "ground_state": {"method": "r²SCAN", "program": "dft", "energy_above_hull_meV_per_atom": 21, "magnetic_order": "none"}, "notes_on_the_results": {"notes": ["The values leave out spin–orbit coupling, which takes the crystal's gap from 2.12 to 1.85 eV, and can move both band edges.", "Another cut of this face gives 0.95 J/m².", "The remaining notes are on the crystal's structure and ground state.", "Without spin–orbit coupling, a wide gap in r²SCAN of an oxide of Bi is typically within about 10% of the measured edge of absorption."]}, "run_times": {"this_property": ["The learned potential PET-OMat, first guess at the structure, which DFT may not use (18 atoms): 8 s on 4 vCPUs (AMD EPYC).", "The learned potential PET-OMat, screening and relaxations of candidate slabs, 3 runs (at most 128 atoms): from 2.3 min (1 face) to 12 min (13 faces) on 16 vCPUs (AMD EPYC), summing to 18 min.", "r²SCAN relaxation in a fixed cell, 8 runs (8 k-points, cell with vacuum): from 32 s (54 atoms, 8 steps) to 1.7 min (108 atoms, 8 steps) on 16 vCPUs, summing to 8.3 min.", "r²SCAN single point, 13 runs: from 11 s (36 atoms, 36 k-points) to 1.9 min (108 atoms, 8 k-points, cell with vacuum) on 16 vCPUs, summing to 6.9 min.", "r²SCAN single point, 2 runs (18 atoms): 13 s (64 k-points) and 16 s (72 k-points) on 4 vCPUs (Intel Xeon).", "r²SCAN single point with band energies, 4 runs (bands at 22 k-points, cell with vacuum): from 61 s (90 atoms, 12 k-points) to 1.9 min (108 atoms, 8 k-points) on 16 vCPUs (AMD EPYC), summing to 6.1 min.", "r²SCAN single point with band energies, 2 runs (18 atoms, 48 k-points, bands at 1 k-point): 6 s each on 4 vCPUs (Intel Xeon).", "HSE06 single point with band energies (18 atoms, 48 k-points, bands at 1 k-point): 15 s on 16 vCPUs (AMD EPYC).", "HSE06 single point, 4 runs (cell with vacuum): from 76 s (54 atoms, 6 k-points) to 1.9 min (72 atoms, 6 k-points) on 16 vCPUs, summing to 6.2 min.", "Together these used 12 vCPU-hours.", "These runs were for 4 cuts of its faces together."]}}